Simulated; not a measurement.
{"formula": "BaS3O9", "space_group": "P2_1", "property": "Seebeck coefficient against doping and temperature", "of": {"carriers": "electrons"}, "method": {"name": "Boltzmann equation at a constant relaxation time, on r²SCAN's bands with spin–orbit coupling", "program": "The DFT code and BoltzTraP2 26.3.1", "known_error": "In our only tests with gaps over 1 eV in r²SCAN, on three oxides and TiCoSb, whose gaps reach 2.2 eV, it fell short of all 14 measured coefficients, typically by a third."}, "notes": ["BoltzTraP2 interpolated the bands from 32 k-points that symmetry leaves distinct, and misses further points near the edges by about 1 meV.", "Each mass is that of one parabolic band with as many electrons and the same conductivity or Seebeck coefficient.", "While one sign of carrier conducts, the coefficient depends on how the relaxation time changes with energy, and not on its length. The second set of values has scattering in proportion to the density of states, which in doped crystals missed measurements by more, nearly always falling short, and sometimes had the wrong sign.", "The highest power factor is sought among the dopings of 10¹⁷ to 10²¹ per cm³ that give the coefficient the carriers' own sign, and leave the Fermi level within 0.5 eV of the gap.", "Doping only moves the Fermi level in the static crystal's bands, which is crude at 10²¹ per cm³. Phonon drag and polarons are left out, and whether the crystal can be so doped or so heated isn't calculated.", "The remaining notes are on the crystal's structure and ground state.", "The gap in r²SCAN is typically 20 to 30% too narrow, by our tests."], "caution": "Some of these results are doubtful; see the notes after them.", "structure": {"cell": {"a": 8.088, "b": 7.867, "c": 7.592, "beta": 121.82}, "sites": [["Ba", "2a", 0.2745, 0, 0.3227], ["S", "2a", 0.1066, 0.136, 0.7299], ["S", "2a", 0.2145, 0.5145, 0.2502], ["S", "2a", 0.3748, 0.5221, 0.8743], ["O", "2a", 0.0718, 0.4971, 0.3401], ["O", "2a", 0.0903, 0.5546, 0.0325], ["O", "2a", 0.0181, 0.3013, 0.7036], ["O", "2a", 0.3081, 0.6905, 0.795], ["O", "2a", 0.166, 0.0966, 0.5864], ["O", "2a", 0.2503, 0.0945, 0.944], ["O", "2a", 0.3083, 0.3498, 0.2993], ["O", "2a", 0.3533, 0.6497, 0.3688], ["O", "2a", 0.4278, 0.4149, 0.7565]], "relaxed_in": "r²SCAN", "starting_structure": "a calculated one from the Alexandria database"}, "values": {"net_doping_per_cm3": [1e+18, 1e+19, 1e+20, 1e+21], "seebeck_coefficient_microvolt_per_K": {"300 K": [-737, -539, -340, -137], "600 K": [-766, -568, -369, -164], "900 K": [-776, -578, -379, -173]}, "seebeck_coefficient_with_scattering_by_density_of_states_microvolt_per_K": {"300 K": [-715, -517, -319, -122], "600 K": [-757, -559, -360, -156], "900 K": [-771, -573, -374, -168]}, "seebeck_coefficient_by_axis_microvolt_per_K": {"best conducting": {"300 K": [-758, -560, -361, -157], "600 K": [-779, -581, -382, -176], "900 K": [-785, -586, -387, -181]}, "second": {"300 K": [-706, -508, -308, -98], "600 K": [-736, -538, -338, -130], "900 K": [-751, -553, -354, -146]}, "third": {"300 K": [-703, -505, -308, -127], "600 K": [-774, -575, -377, -180], "900 K": [-790, -591, -392, -190]}}, "conductivity_over_relaxation_time_1e18_per_ohm_m_s": {"300 K": [0.0019, 0.019, 0.18, 1.6], "600 K": [0.0011, 0.011, 0.11, 0.93], "900 K": [0.00072, 0.0072, 0.071, 0.63]}, "conductivity_over_relaxation_time_by_axis_1e18_per_ohm_m_s": {"best conducting": {"300 K": [0.0034, 0.034, 0.34, 3.1], "600 K": [0.0022, 0.022, 0.22, 2.0], "900 K": [0.0016, 0.016, 0.16, 1.4]}, "second": {"300 K": [0.0021, 0.021, 0.21, 1.6], "600 K": [0.00094, 0.0094, 0.092, 0.73], "900 K": [0.00056, 0.0056, 0.055, 0.45]}, "third": {"300 K": [9.7e-05, 0.00096, 0.0092, 0.065], "600 K": [5.1e-05, 0.00051, 0.005, 0.043], "900 K": [3.6e-05, 0.00036, 0.0036, 0.032]}}, "fermi_level_above_the_conduction_band_bottom_eV": {"300 K": [-0.18, -0.12, -0.06, 0.01], "600 K": [-0.4, -0.28, -0.16, -0.03], "900 K": [-0.63, -0.45, -0.27, -0.08]}, "conductivity_mass_in_electron_masses": {"300 K": [15, 15, 15, 18], "600 K": [26, 26, 27, 30], "900 K": [39, 39, 39, 45]}, "seebeck_mass_in_electron_masses": {"300 K": [6.6, 6.6, 6.5, 5.4], "600 K": [4.1, 4.1, 4.1, 3.5], "900 K": [3.0, 3.0, 2.9, 2.5]}, "highest_power_factor_over_relaxation_time_1e10_W_per_m_K2_s": {"300 K": 3.4, "600 K": 2.6, "900 K": 2.0}, "doping_at_that_power_factor_per_cm3": {"300 K": 5e+20, "600 K": 7e+20, "900 K": 7e+20}, "seebeck_coefficient_at_that_power_factor_microvolt_per_K": {"300 K": -196, "600 K": -203, "900 K": -205}, "gap_of_these_bands_eV": 3.41}, "ground_state": {"method": "r²SCAN", "program": "dft", "energy_above_hull_meV_per_atom": 3, "magnetic_order": "none"}, "notes_on_the_results": {"notes": ["The electrons are so heavy that they may hop rather than move in bands, which the calculation assumes.", "The bands have a gap of 3.41 eV, against a gap of 3.41 eV without spin–orbit coupling.", "Within 0.3 eV of their bottom, the conduction bands have minima at Γ (one valley) and at the zone-boundary point k = (0.5, 0.5, −0.5) (one valley, 0.08 eV higher). Here k is in the reciprocal axes of the conventional cell. Valleys with a barrier of under 15 meV between them count as one.", "The values without an axis are for grains of all orientations side by side. In so low a symmetry the axes are the conductivity's principal ones, which are found anew at each doping and temperature. It can conduct under 5% as well along the third as it does at best, so the coefficient there is of little use.", "The remaining notes are on the crystal's structure and ground state.", "The crystal's relaxation moved far from the starting structure."]}, "run_times": {"this_property": ["r²SCAN+SOC single point with band energies, 2 runs (26 atoms, 3×3×3 k-mesh): 78 s (bands at 32 k-points) and 85 s (bands at 40 k-points) on 16 vCPUs (Intel Xeon).", "BoltzTraP2, band interpolation and Boltzmann transport (26 atoms, 30 bands, 32 irreducible k-points): 4 s on 4 vCPUs (Intel Xeon).", "BoltzTraP2, band interpolation and search for valleys (26 atoms, 30 bands, 32 irreducible k-points): 2 s on 4 vCPUs (Intel Xeon).", "Together these used 44 vCPU-minutes."]}}